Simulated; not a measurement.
{"material": "amorphous Si₈₂Y₁₁P₇ oxide", "family": "silicate glasses and oxynitrides", "design": {"base": "Si", "second": "P", "second_percent": 7, "third": "Y", "third_percent": 11, "fourth": null, "fourth_percent": 0, "nitrogen": 0}, "nominal_atomic_percent": {"O": 66.44, "P": 2.35, "Si": 27.52, "Y": 3.69}, "method": "The learned potential PET-MAD-S 1.6 cooled 6 melts of about 100 atoms (starting temperature 4200 to 4500 K) at 92 to 99 K/ps, with its pressure corrected to DFT's, to 45% of their starting temperature, and then to 300 K in a few ps. r²SCAN+rVV10 then relaxed each glass's atoms and volume at 0 K. Springs kept the hot anions from pairing. So fast a quench leaves more disorder than a real glass has, and the composition may really crystallise or unmix. VASP then calculated the cells in r²SCAN+rVV10 at one k-point, without spin. A cell counts as relaxed if no force is over 0.15 eV/Å. A learned potential proposes how the ions follow a strain or a field, and directions in which it slides are pinned. That can leave one cell's modulus a fifth too high. The moduli are Voigt's averages, an upper bound. Neighbours are counted within 1.32 times the cation's usual distance to its three nearest anions, and their means are over the cations. The mean bond length averages each kind of bond's median. The formation energy is from the elements' crystals and molecules, whose runs had their own cutoff and k-meshes, with no correction. The electrons' responses are plain r²SCAN's. The spectrum is of independent electrons on a finer mesh, with the empty bands raised by HSE06's shift. Tauc's line is fitted where α is 30,000 to 200,000 per cm, and no gap is given where it ends well below the cells' lowest transitions. The index is at 633 nm, from ε∞ in a finite field, with that spectrum's dispersion.", "check_against_measurements": {"summary": "Against measurements on dense films and bulk glasses of oxides and oxynitrides, this method's mean error, and its root-mean-square error in a change, were: density 1% low and 5% (45 cases); Young's modulus 18% low and 21% (29 cases); index 1% high and 3% (34 cases); dielectric constant κ 3% low and 37% (76 cases); Tauc gap 13% low and 23% (31 cases, and 1 with no value). Over amorphous materials of all sorts, they were 1% high and 2% for 50 bond lengths, and 1% high and 13% for 53 coordination numbers. No formation energy or thermal conductivity was compared.", "properties": {"density": {"bar": "met", "least_change_taken_as_resolved": "12%"}, "Young's modulus": {"bar": "missed, with an error in a change of 21% (23% among films), against a bar of 11% and 64% for predicting no change", "least_change_taken_as_resolved": "26%"}, "refractive index": {"bar": "missed, with an error in a change of 4.1% among films, against a bar of 3.5% and 19% for predicting no change", "least_change_taken_as_resolved": "7%"}, "dielectric constant κ": {"bar": "missed, with an error in a change of 37% (45% among films), against a bar of 15% and 90% for predicting no change", "least_change_taken_as_resolved": "57%"}, "Tauc gap": {"bar": "missed, with an error in a change of 23%, against a bar of 9% and 39% for predicting no change", "least_change_taken_as_resolved": "26%"}, "mean bond length": {"bar": "missed, with an error in a change of 2.7% among films, against a bar of 2% and 22% for predicting no change", "least_change_taken_as_resolved": "4%"}, "mean coordination number": {"bar": "missed, with an error in a change of 13% (15% among films), against a bar of 10% and 69% for predicting no change", "least_change_taken_as_resolved": "17%"}}}, "density_g_per_cm3": {"mean": 2.512, "standard_error": 0.023, "cells": 6}, "youngs_modulus_gpa": {"mean": 62.646, "standard_error": 3.655, "cells": 6}, "refractive_index": {"mean": 1.514, "standard_error": 0.004, "cells": 4}, "static_dielectric_constant": {"mean": 4.832, "standard_error": 0.09, "cells": 4}, "tauc_gap_ev": {"mean": 6.836, "standard_error": 0.107, "cells": 4}, "mean_coordination": {"mean": 4.169, "standard_error": 0.022, "cells": 6}, "mean_bond_length_angstrom": {"mean": 1.704, "standard_error": 0.009, "cells": 6}, "formation_energy_ev_per_atom": {"mean": -3.006, "standard_error": 0.01, "cells": 6}, "reuss_lower_bound_on_youngs_modulus_gpa": 55.902, "neighbours": {"O": {"P": {"number": 0.141, "median_distance_angstrom": 1.544}, "Si": {"number": 1.658, "median_distance_angstrom": 1.619}, "Y": {"number": 0.307, "median_distance_angstrom": 2.234}}, "P": {"O": {"number": 4.0, "median_distance_angstrom": 1.544}}, "Si": {"O": {"number": 4.0, "median_distance_angstrom": 1.619}}, "Y": {"O": {"number": 5.545, "median_distance_angstrom": 2.234}}}, "spectrum": {"note": "Near and below the gap it includes the defect states that so fast a quench leaves.", "photon_energy_ev": [5.8, 6.3, 6.8, 7.3, 7.8, 8.3, 8.8, 9.3, 9.8], "epsilon_2": [0.0, 0.003, 0.022, 0.089, 0.208, 0.395, 0.712, 0.895, 1.104]}, "notes_on_the_results": {"remarks": ["HSE06's highest filled and lowest empty levels at Γ, which may be a defect's, lie 5.92, 6.07, 6.04, 5.90 eV apart in the cells. It puts the six levels on each side of the gap 1.18 eV further apart, on average, than r²SCAN does.", "Tauc's line is fitted to the cells' mean r²SCAN spectrum of independent electrons, raised by that much, where α is 30,000 to 200,000 cm⁻¹. α first reaches 10,000 cm⁻¹ at 7.05 eV and 100,000 cm⁻¹ at 8.35 eV.", "The cells' own indices are 1.516, 1.518, 1.500, 1.520, and those cells' mean density is 2.512 g/cm³."]}, "run_times": ["melt and quench on the learned potential PET-MAD-S 1.6 (with VASP's single points, to correct its pressure), 6 runs (98 to 101 atoms): 4,653 to 5,206 s each on 4 vCPUs (Intel Xeon).", "r²SCAN+rVV10 relaxation in VASP, 6 runs (98 to 101 atoms): 259 to 800 s each on 16 vCPUs (AMD EPYC, Intel Xeon).", "r²SCAN response to a field in VASP, 4 runs (99 to 101 atoms): 1,381 to 2,161 s each on 16 vCPUs (AMD EPYC).", "r²SCAN response to a field in VASP (again, by damped steps, as the Born charges had missed their sum rule), 2 runs (101 atoms): 1,352 to 3,385 s each on 16 vCPUs (AMD EPYC, Intel Xeon).", "r²SCAN+rVV10 force constants in VASP, 4 runs (99 to 101 atoms): 438 to 777 s each on 16 vCPUs (AMD EPYC, Intel Xeon).", "r²SCAN+rVV10 elastic constants in VASP, 6 runs (98 to 101 atoms): 753 to 1,340 s each on 16 vCPUs (AMD EPYC, Intel Xeon).", "HSE06 levels in VASP, 4 runs (99 to 101 atoms): 178 to 417 s each on 16 vCPUs (AMD EPYC, Intel Xeon).", "r²SCAN optical spectrum in VASP, 4 runs (99 to 101 atoms): 385 to 2,208 s each on 16 vCPUs (AMD EPYC, Intel Xeon)."]}